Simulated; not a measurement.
{"formula": "BaY2CuO5", "space_group": "Pnma", "property": "orbital make-up of the electronic states", "method": {"name": "r²SCAN+U (U = 3 eV on Cu), with Löwdin's projections of the states", "program": "our DFT code", "known_error": "In our tests on eleven compounds of Cr to Ni, VASP's U, which acts on other orbitals than our DFT code's, gave the d states 1 to 9 points more of the valence edge, in one made the lowest empty state another band's, and moved the d states' centre up by up to 0.4 eV and the anion's p down by up to 0.6 in the five where those were compared, while another choice of orbitals often changes a share by 10 to 60% of itself."}, "notes": ["Our DFT code projects the states on free atoms' orbitals, made orthogonal by Löwdin's method, and our own script averages over energy, so counts and shares are approximate.", "A shell's centre is the mean energy of the middle 80% of its filled states, over all its element's atoms, and its marks are the means around their 10% and 90% points. Its count includes its share of the bonds, so a formally empty shell has one too.", "What a shell has below the lowest energy that is counted, as in the 2s bands of N, O and F, is left out, so its count can be short.", "Energies are from the valence-band top, and states are counted down to −12 eV, or −17 for Ba 5p. A shell may have gaps between its marks, so its centre is a mean and needn't be a level. Weight in a distant band can pull a mark far out, and the centre too.", "The U lowers the filled states of the shell that it acts on and raises the empty ones, so these figures depend on its size.", "The shares of the highest filled and the lowest empty state are means over any states that are degenerate with them. Those within 0.3 eV can differ, since a flatter band nearby can outweigh that state.", "The rest of the states lies in shells that aren't named, such as most elements' outer s, or in no orbital, as between the atoms. Most metals' empty p shells aren't projected on, so their neighbours' counts and shares take in part of that weight.", "The empty d shell of Ba is projected on for the shares, and not for the counts.", "The d shells of Ba and Y are wide enough to take in part of the neighbours' states, so their weight in the filled states can be too high.", "These states are calculated without spin–orbit coupling, which would split Ba 5p.", "The remaining notes are on the crystal's structure and ground state.", "In our tests on ten oxides and oxychlorides of divalent Cu, the gap in r²SCAN with a U missed measured ones by 0.4 eV on average, and was from 1.0 too narrow to 0.4 too wide.", "r²SCAN+U can choose the wrong magnetic order, or give one to a crystal that really has none."], "caution": "The crystal's structure or ground state is in some doubt; see the notes after the results.", "structure": {"cell": {"a": 12.169, "b": 5.665, "c": 7.154}, "sites": [["Ba", "4c", 0.0952, 0.25, 0.0694], ["Y", "4c", 0.212, 0.25, 0.6155], ["Y", "4c", 0.426, 0.25, 0.8962], ["Cu", "4c", 0.34, 0.25, 0.2856], ["O", "4c", 0.4, 0.25, 0.5815], ["O", "8d", 0.0677, 0.507, 0.6644], ["O", "8d", 0.2279, 0.0046, 0.3557]], "relaxed_in": "r²SCAN+U (U = 3 eV on Cu)", "starting_structure": "a measured one from the Crystallography Open Database"}, "values": {"filled_shells": {"Ba 5p": {"electrons_per_atom": 5.9, "centre_eV": -10.99, "lower_mark_eV": -11.2, "upper_mark_eV": -10.1}, "Y 4d": {"electrons_per_atom": 1.3, "centre_eV": -2.61, "lower_mark_eV": -4.5, "upper_mark_eV": -1.1}, "Cu 3d": {"electrons_per_atom": 9.2, "centre_eV": -3.49, "lower_mark_eV": -5.0, "upper_mark_eV": -1.1}, "O 2p": {"electrons_per_atom": 5.1, "centre_eV": -1.9, "lower_mark_eV": -4.0, "upper_mark_eV": -0.5}}, "shares_within_0.3_eV_of_the_valence_band_top_percent": {"O 2p": 76, "Cu 3d": 17, "Y 4d": 3, "Ba 5d": 1, "the rest": 4}, "shares_within_0.3_eV_of_the_conduction_band_bottom_percent": {"Cu 3d": 59, "O 2p": 32, "Y 4d": 3, "the rest": 5}, "shares_of_the_highest_filled_state_percent": {"O 2p": 76, "Cu 3d": 17, "Y 4d": 3, "Ba 5d": 1, "the rest": 4}, "shares_of_the_lowest_empty_state_percent": {"Cu 3d": 60, "O 2p": 29, "Y 4d": 4, "the rest": 6}}, "ground_state": {"method": "r²SCAN+U", "program": "our DFT code", "energy_above_hull_meV_per_atom": 0, "magnetic_order": "antiferromagnetic"}, "notes_on_the_results": {"notes": ["The highest energy at which Ba 5p holds most of the states is −10.64 eV, and the next band begins 5.00 eV above that.", "The remaining notes are on the crystal's structure and ground state.", "The electrons with a U may settle in several states, and this is the lowest that a search found in this cell."]}, "run_times": {"this_property": ["Our DFT code, r²SCAN+U single point with density of states, 2 runs (72 atoms, 3×3×3 k-mesh, 245-point k-mesh for the density of states, spin-polarised): 8.2 to 9.1 min each on 16 vCPUs (AMD EPYC).", "Of these, the runs added for the analysis of the shells (methods run: r²SCAN+U) used 2.4 vCPU-hours.", "Of these, the runs added for the analysis of the band edges (methods run: r²SCAN+U) used 2.2 vCPU-hours.", "A calculation may also rest on runs that weren't added for it."]}}